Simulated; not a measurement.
{"pair": "Ti–Cu", "atomic_numbers": [22, 29], "series": ["Short-range repulsion between Ti and another atom", "Short-range repulsion between Cu and another atom"], "about": "The energy of two neutral atoms as they're pushed together, over that of the separate atoms in the same method. It sets how an ion scatters and slows in plasma etching, sputtering and implantation. Each value is that of the lowest electronic state found with the nuclei at rest. A real collision can be too fast to stay in that state, and can eject electrons, and in a solid the neighbours change the last few eV.", "method": "All-electron calculations in PySCF, spin-unrestricted, with scalar relativity (spin-free X2C), Gaussian nuclei, density fitting and no spin–orbit coupling. The basis is Dyall's uncontracted all-electron triple-zeta one, to which we added even-tempered diffuse functions, and d and f functions in its gaps. It has no counterpoise correction. Of the functionals, r²SCAN is the main one, and only ωB97M-V has a term for dispersion.", "search": "At each distance r²SCAN searched the spins and the numbers of filled σ, π, δ and φ orbitals, in the like double-zeta basis, with real orbitals and the symmetry C2v. It moved one electron at a time, tried the neighbouring distances' configurations and orbitals, and tried opposite spins on the two atoms. The other methods ranked up to twelve of its configurations within 2 eV of its lowest, in that basis. Its own lowest few and each of theirs were then run in the triple-zeta basis, where each method gives its lowest. They all start from r²SCAN's orbitals, so they can miss a state that it puts higher or lacks, as where Hartree–Fock would part the two spins further, or slide into another of the same symmetry. No solution's stability was tested, so one may be a saddle point, and too high. For each free atom, up to eight within 2 eV were run in every method. A d-block atom was also run from every high-spin filling of its s and d orbitals, and of their hybrids. Under about 100 eV, Hartree–Fock then made a like search of its own for the pair, and gives the lower of its two results. MP2 and CCSD(T) weren't run on that search's states.", "correlated_methods": "CCSD(T) is unrestricted MP2 in the triple-zeta basis, plus the difference between CCSD(T) and MP2 in the double-zeta one, without its highest empty orbitals. For the pair it's the lowest over the configurations that are lowest in r²SCAN, ωB97M-V or MP2. A run with an amplitude over 0.6 has broken down, and isn't counted, for the pair or for an atom. CCSD(T) also needs the same Hartree–Fock determinant in both bases. So under 100 eV it isn't given where a jump in the difference between their MP2 correlation energies suggests otherwise, as at about 0.2% of points. MP2 and CCSD(T) correlate the outer 31 of the 51 electrons, and are given only at distances where a gap still lies between those and the rest. In MP2 tests of four heavy pairs that freeze shallow shells, that raised the repulsion by up to 4% at 20 to 110 eV, and by up to 16% at a few eV.", "formulas": "ZBL, Kr–C and Molière aren't calculations of this pair. They're the general screened Coulomb formulas that simulators of sputtering and implantation use, with the last two on Firsov's screening length, as in SDTrimSP's manual (Mutzke et al., report IPP 2019-02).", "numerical_checks": "A sample of 89 pairs was searched again, about twice as widely. Atoms with open d shells are the hardest to search, and there is one such atom in 39 of those pairs, and two in 14. Of the sample's 1845 distances, the second search was over 0.05 eV lower at 5 (at worst by 0.08 eV, for Mg–La at 2.2 Å, or 4% of its energy of 2.11 eV), and the first at 4 (at worst by 0.12 eV, for Br–Zr at 2 Å, or 7.1% of its energy of -1.67 eV). At 24 test geometries of 12 pairs, a much finer grid, exact integrals on the same density, and dropping fewer nearly dependent functions each moved r²SCAN's repulsion by at most 0.004 eV, and at most 0.7%.", "lab_check": "This sort of pair hasn't been checked against measurements, which we have only for pairs of noble gases. Pairs of noble gases missed our check against 26 curves of 14 pairs, which were fitted to the scattering of fast beams between 1954 and 1974, and mostly come from one review (Leonas, Sov. Phys. Usp. 15, 266 (1973)). At the middles of those curves, from 0.4 to 78 eV, r²SCAN's closest approach is off by a mean 5.4% (the mark was 5%, the signed mean is +3.7% and the worst 13%), CCSD(T)'s by 5.4% and the ZBL formula's by 9.7%. In its changes between pairs, of a mean 0.61 Å, r²SCAN is off by 21% (the mark was a third), with the right sign in 219 of the 222 over 0.1 Å.", "doubts": ["CCSD(T) puts the free Ti atom's configuration that is lowest in r²SCAN 0.9 eV over another. So the two methods' curves end in unlike atoms, and r²SCAN's last few eV are less sure, as are the formulas' errors against them.", "Some of these results are doubtful; see the notes after them."], "free_atoms_in_r²SCAN": {"Ti": {"spin": 4, "highest_filled_level_eV": -2.77, "spin_in_other_methods": {"PBE0": 2, "ωB97M-V": 2, "Hartree–Fock": 2, "MP2": 2, "CCSD(T)": 2}}, "Cu": {"spin": 1, "highest_filled_level_eV": -4.91}}, "energies_eV": [{"distance_Å": 0.2, "r²SCAN": 11652.0, "LDA": 11630.0, "PBE0": 11647.0, "ωB97M-V": 11652.7, "Hartree–Fock": 11660.6, "MP2": 11660.8, "CCSD(T)": 11659.7, "ZBL": 11487.0, "Kr–C": 11504.0, "Molière": 11161.7}, {"distance_Å": 0.25, "r²SCAN": 7077.9, "LDA": 7061.8, "PBE0": 7074.2, "ωB97M-V": 7078.8, "Hartree–Fock": 7080.5, "MP2": 7083.4, "CCSD(T)": 7081.9, "ZBL": 7094.2, "Kr–C": 7184.5, "Molière": 7114.3}, {"distance_Å": 0.3, "r²SCAN": 4549.7, "LDA": 4536.8, "PBE0": 4547.0, "ωB97M-V": 4550.8, "Hartree–Fock": 4550.9, "MP2": 4554.0, "CCSD(T)": 4552.4, "ZBL": 4636.5, "Kr–C": 4747.6, "Molière": 4841.9}, {"distance_Å": 0.35, "r²SCAN": 3088.4, "LDA": 3077.1, "PBE0": 3086.1, "ωB97M-V": 3089.1, "Hartree–Fock": 3090.2, "MP2": 3092.0, "CCSD(T)": 3090.5, "ZBL": 3160.3, "Kr–C": 3265.1, "Molière": 3449.8}, {"distance_Å": 0.4, "r²SCAN": 2195.1, "LDA": 2185.7, "PBE0": 2193.4, "ωB97M-V": 2196.1, "Hartree–Fock": 2196.9, "MP2": 2198.8, "CCSD(T)": 2197.3, "ZBL": 2226.0, "Kr–C": 2314.5, "Molière": 2539.8}, {"distance_Å": 0.45, "r²SCAN": 1585.1, "LDA": 1576.9, "PBE0": 1584.2, "ωB97M-V": 1586.4, "Hartree–Fock": 1589.6, "MP2": 1588.3, "CCSD(T)": 1587.6, "ZBL": 1609.9, "Kr–C": 1680.7, "Molière": 1915.0}, {"distance_Å": 0.5, "r²SCAN": 1114.2, "LDA": 1107.9, "PBE0": 1113.0, "ωB97M-V": 1115.1, "Hartree–Fock": 1115.1, "MP2": 1116.2, "CCSD(T)": 1115.2, "ZBL": 1190.0, "Kr–C": 1245.1, "Molière": 1469.9}, {"distance_Å": 0.6, "r²SCAN": 575.0, "LDA": 571.1, "PBE0": 574.7, "ωB97M-V": 576.3, "Hartree–Fock": 575.9, "MP2": 576.8, "CCSD(T)": 576.2, "ZBL": 684.4, "Kr–C": 717.1, "Molière": 899.2}, {"distance_Å": 0.7, "r²SCAN": 319.5, "LDA": 316.6, "PBE0": 319.5, "ωB97M-V": 320.8, "Hartree–Fock": 321.0, "MP2": 321.0, "CCSD(T)": 320.7, "ZBL": 414.6, "Kr–C": 434.5, "Molière": 569.3}, {"distance_Å": 0.8, "r²SCAN": 189.2, "LDA": 186.9, "PBE0": 189.5, "ωB97M-V": 190.5, "Hartree–Fock": 191.8, "MP2": 190.4, "CCSD(T)": 190.6, "ZBL": 261.1, "Kr–C": 273.6, "Molière": 368.8}, {"distance_Å": 0.9, "r²SCAN": 116.0, "LDA": 113.8, "PBE0": 116.5, "ωB97M-V": 117.4, "Hartree–Fock": 119.8, "MP2": 116.9, "CCSD(T)": 117.6, "ZBL": 169.4, "Kr–C": 177.5, "Molière": 243.0}, {"distance_Å": 1.0, "r²SCAN": 71.57, "LDA": 69.38, "PBE0": 72.13, "ωB97M-V": 72.92, "Hartree–Fock": 76.37, "MP2": 71.93, "CCSD(T)": 73.17, "ZBL": 112.5, "Kr–C": 117.8, "Molière": 162.2}, {"distance_Å": 1.1, "r²SCAN": 43.8, "LDA": 41.75, "PBE0": 44.52, "ωB97M-V": 45.19, "Hartree–Fock": 49.1, "MP2": 44.2, "CCSD(T)": 45.38, "ZBL": 76.34, "Kr–C": 79.63, "Molière": 109.4}, {"distance_Å": 1.2, "r²SCAN": 26.59, "LDA": 24.77, "PBE0": 27.52, "ωB97M-V": 28.07, "Hartree–Fock": 32.11, "MP2": 26.98, "CCSD(T)": 28.19, "ZBL": 52.71, "Kr–C": 54.57, "Molière": 74.36}, {"distance_Å": 1.3, "r²SCAN": 16.02, "LDA": 14.34, "PBE0": 17.0, "ωB97M-V": 17.47, "Hartree–Fock": 21.58, "MP2": 16.26, "CCSD(T)": 17.54, "ZBL": 36.98, "Kr–C": 37.81, "Molière": 50.91}, {"distance_Å": 1.4, "r²SCAN": 9.547, "LDA": 7.953, "PBE0": 10.49, "ωB97M-V": 10.94, "Hartree–Fock": 14.96, "MP2": 10.17, "CCSD(T)": 10.96, "ZBL": 26.33, "Kr–C": 26.44, "Molière": 35.07}, {"distance_Å": 1.5, "r²SCAN": 5.532, "LDA": 4.031, "PBE0": 6.413, "ωB97M-V": 6.85, "Hartree–Fock": 10.54, "MP2": 6.557, "CCSD(T)": 6.846, "ZBL": 19.0, "Kr–C": 18.62, "Molière": 24.28}, {"distance_Å": 1.6, "r²SCAN": 2.989, "LDA": 1.582, "PBE0": 3.795, "ωB97M-V": 4.224, "Hartree–Fock": 7.513, "MP2": 4.056, "CCSD(T)": 4.224, "ZBL": 13.88, "Kr–C": 13.19, "Molière": 16.88}, {"distance_Å": 1.8, "r²SCAN": 0.08, "LDA": -1.114, "PBE0": 0.804, "ωB97M-V": 1.236, "Hartree–Fock": 3.862, "MP2": 1.108, "CCSD(T)": 1.153, "ZBL": 7.663, "Kr–C": 6.711, "Molière": 8.257}, {"distance_Å": 2.0, "r²SCAN": -1.276, "LDA": -2.294, "PBE0": -0.7, "ωB97M-V": -0.323, "Hartree–Fock": 1.887, "MP2": -0.39, "CCSD(T)": -0.399, "ZBL": 4.397, "Kr–C": 3.465, "Molière": 4.089}], "closest_approach": {"about": "The turning point of a head-on collision with that energy in the centre-of-mass frame, by interpolating each method's energies.", "values": [{"energy_eV": 1, "distance_Å": {"r²SCAN": 1.719, "LDA": 1.632, "PBE0": 1.782, "ωB97M-V": 1.821, "MP2": 1.81, "CCSD(T)": 1.814, "ZBL": 2.592, "Kr–C": 2.385, "Molière": 2.409}, "formulas'_errors_in_%_of_r²SCAN's_distance": {"ZBL": 50.8, "Kr–C": 38.8, "Molière": 40.2}, "of_the_methods_but_Hartree–Fock": {"spread_in_%_of_r²SCAN's_distance": 11.0, "against_ZBL": "all stop the atoms closer together"}}, {"energy_eV": 3, "distance_Å": {"r²SCAN": 1.599, "LDA": 1.537, "PBE0": 1.64, "ωB97M-V": 1.667, "Hartree–Fock": 1.872, "MP2": 1.657, "CCSD(T)": 1.664, "ZBL": 2.145, "Kr–C": 2.044, "Molière": 2.089}, "formulas'_errors_in_%_of_r²SCAN's_distance": {"ZBL": 34.1, "Kr–C": 27.8, "Molière": 30.6}, "of_the_methods_but_Hartree–Fock": {"spread_in_%_of_r²SCAN's_distance": 8.1, "against_ZBL": "all stop the atoms closer together"}}, {"energy_eV": 10, "distance_Å": {"r²SCAN": 1.391, "LDA": 1.362, "PBE0": 1.41, "ωB97M-V": 1.419, "Hartree–Fock": 1.515, "MP2": 1.404, "CCSD(T)": 1.419, "ZBL": 1.709, "Kr–C": 1.681, "Molière": 1.746}, "formulas'_errors_in_%_of_r²SCAN's_distance": {"ZBL": 22.8, "Kr–C": 20.9, "Molière": 25.5}, "of_the_methods_but_Hartree–Fock": {"spread_in_%_of_r²SCAN's_distance": 4.1, "against_ZBL": "all stop the atoms closer together"}}, {"energy_eV": 30, "distance_Å": {"r²SCAN": 1.176, "LDA": 1.164, "PBE0": 1.182, "ωB97M-V": 1.186, "Hartree–Fock": 1.217, "MP2": 1.179, "CCSD(T)": 1.187, "ZBL": 1.361, "Kr–C": 1.364, "Molière": 1.442}, "formulas'_errors_in_%_of_r²SCAN's_distance": {"ZBL": 15.7, "Kr–C": 16.0, "Molière": 22.7}, "of_the_methods_but_Hartree–Fock": {"spread_in_%_of_r²SCAN's_distance": 2.0, "against_ZBL": "all stop the atoms closer together"}}, {"energy_eV": 100, "distance_Å": {"r²SCAN": 0.931, "LDA": 0.926, "PBE0": 0.932, "ωB97M-V": 0.934, "Hartree–Fock": 0.94, "MP2": 0.932, "CCSD(T)": 0.934, "ZBL": 1.03, "Kr–C": 1.041, "Molière": 1.123}, "formulas'_errors_in_%_of_r²SCAN's_distance": {"ZBL": 10.7, "Kr–C": 11.9, "Molière": 20.7}, "of_the_methods_but_Hartree–Fock": {"spread_in_%_of_r²SCAN's_distance": 0.8, "against_ZBL": "all stop the atoms closer together"}}, {"energy_eV": 300, "distance_Å": {"r²SCAN": 0.711, "LDA": 0.71, "PBE0": 0.712, "ωB97M-V": 0.712, "Hartree–Fock": 0.712, "MP2": 0.712, "CCSD(T)": 0.712, "ZBL": 0.769, "Kr–C": 0.78, "Molière": 0.849}, "formulas'_errors_in_%_of_r²SCAN's_distance": {"ZBL": 8.1, "Kr–C": 9.6, "Molière": 19.3}, "of_the_methods_but_Hartree–Fock": {"spread_in_%_of_r²SCAN's_distance": 0.4, "against_ZBL": "all stop the atoms closer together"}}, {"energy_eV": 1000, "distance_Å": {"r²SCAN": 0.516, "LDA": 0.515, "PBE0": 0.516, "ωB97M-V": 0.516, "Hartree–Fock": 0.516, "MP2": 0.516, "CCSD(T)": 0.516, "ZBL": 0.53, "Kr–C": 0.538, "Molière": 0.578}, "formulas'_errors_in_%_of_r²SCAN's_distance": {"ZBL": 2.8, "Kr–C": 4.4, "Molière": 12.0}, "of_the_methods_but_Hartree–Fock": {"spread_in_%_of_r²SCAN's_distance": 0.2, "against_ZBL": "all stop the atoms closer together"}}, {"energy_eV": 3000, "distance_Å": {"r²SCAN": 0.354, "LDA": 0.3535, "PBE0": 0.3539, "ωB97M-V": 0.3541, "Hartree–Fock": 0.3541, "MP2": 0.3542, "CCSD(T)": 0.3541, "ZBL": 0.3572, "Kr–C": 0.3619, "Molière": 0.3722}, "formulas'_errors_in_%_of_r²SCAN's_distance": {"ZBL": 0.9, "Kr–C": 2.2, "Molière": 5.1}, "of_the_methods_but_Hartree–Fock": {"spread_in_%_of_r²SCAN's_distance": 0.2, "against_ZBL": "all stop the atoms closer together"}}]}, "momentum_transfer_cross_section": {"about": "The classical scattering integral of 1 − cos θ over the impact area, at that energy in the centre-of-mass frame, by our own quadrature. A calculated curve counts only where it's positive, so the pair's attraction is left out. The nuclear stopping is the energy that the moving atom loses to one at rest, integrated over the impact area, and so is that area times half its loss in a head-on collision. It's for the elements' mean masses, and leaves out electronic stopping.", "values": [{"energy_eV": 100, "area_Å²": {"r²SCAN": 3.18, "LDA": 3.14, "PBE0": 3.18, "ωB97M-V": 3.2, "MP2": 3.17, "CCSD(T)": 3.2, "ZBL": 3.96, "Kr–C": 4.04, "Molière": 4.64}, "formulas'_errors_in_%_of_r²SCAN's_area": {"ZBL": 24.6, "Kr–C": 27.2, "Molière": 46.0}, "nuclear_stopping": {"Ti on Cu": {"energy_in_the_laboratory_eV": 175, "eV_Å²": {"r²SCAN": 273.0, "ZBL": 340.0}}, "Cu on Ti": {"energy_in_the_laboratory_eV": 233, "eV_Å²": {"r²SCAN": 362.0, "ZBL": 452.0}}}}, {"energy_eV": 300, "area_Å²": {"r²SCAN": 1.93, "LDA": 1.92, "PBE0": 1.93, "ωB97M-V": 1.93, "MP2": 1.93, "CCSD(T)": 1.93, "ZBL": 2.28, "Kr–C": 2.34, "Molière": 2.77}, "formulas'_errors_in_%_of_r²SCAN's_area": {"ZBL": 18.4, "Kr–C": 21.6, "Molière": 43.7}, "nuclear_stopping": {"Ti on Cu": {"energy_in_the_laboratory_eV": 526, "eV_Å²": {"r²SCAN": 497.0, "ZBL": 588.0}}, "Cu on Ti": {"energy_in_the_laboratory_eV": 698, "eV_Å²": {"r²SCAN": 660.0, "ZBL": 781.0}}}}, {"energy_eV": 1000, "area_Å²": {"r²SCAN": 1.03, "LDA": 1.02, "PBE0": 1.03, "ωB97M-V": 1.03, "MP2": 1.03, "CCSD(T)": 1.03, "ZBL": 1.13, "Kr–C": 1.17, "Molière": 1.37}, "formulas'_errors_in_%_of_r²SCAN's_area": {"ZBL": 10.4, "Kr–C": 13.8, "Molière": 33.8}, "nuclear_stopping": {"Ti on Cu": {"energy_in_the_laboratory_eV": 1753, "eV_Å²": {"r²SCAN": 883.0, "ZBL": 975.0}}, "Cu on Ti": {"energy_in_the_laboratory_eV": 2328, "eV_Å²": {"r²SCAN": 1170.0, "ZBL": 1290.0}}}}, {"energy_eV": 3000, "area_Å²": {"r²SCAN": 0.531, "LDA": 0.53, "PBE0": 0.531, "ωB97M-V": 0.532, "MP2": 0.532, "CCSD(T)": 0.532, "ZBL": 0.542, "Kr–C": 0.558, "Molière": 0.619}, "formulas'_errors_in_%_of_r²SCAN's_area": {"ZBL": 1.9, "Kr–C": 5.0, "Molière": 16.4}, "nuclear_stopping": {"Ti on Cu": {"energy_in_the_laboratory_eV": 5260, "eV_Å²": {"r²SCAN": 1370.0, "ZBL": 1400.0}}, "Cu on Ti": {"energy_in_the_laboratory_eV": 6983, "eV_Å²": {"r²SCAN": 1820.0, "ZBL": 1850.0}}}}]}, "electronic_states": {"about": "In r²SCAN. The screening is the energy as a share of the bare nuclei's repulsion. The spin is the excess of electrons with one spin over those with the other, or 2S. Where S² is well over S(S + 1), the determinant mixes several spin states, and its spin needn't be the true ground state's. Other methods' spins are given where their lowest configuration's differs. A dipole is positive if the second atom's end is. The next configuration's energy is over the lowest's, and is given only where one that was run lies within 1 eV. It has to differ in its numbers of σ, π, δ or φ electrons, or of doubly filled orbitals.", "values": [{"distance_Å": 0.2, "screening": 0.254, "electrons": "21 σ, 24 π, 6 δ", "spin": 3, "S²": 3.76, "highest_filled_level_eV": -4.37, "dipole_D": 1.51, "starts_tried": 15}, {"distance_Å": 0.25, "screening": 0.193, "electrons": "22 σ, 24 π, 5 δ", "spin": 3, "S²": 3.76, "highest_filled_level_eV": -4.63, "dipole_D": -1.09, "next_configuration_eV": 0.55, "starts_tried": 18}, {"distance_Å": 0.3, "screening": 0.149, "electrons": "22 σ, 24 π, 5 δ", "spin": 3, "S²": 3.76, "highest_filled_level_eV": -4.96, "dipole_D": -1.18, "next_configuration_eV": 0.96, "starts_tried": 18}, {"distance_Å": 0.35, "screening": 0.118, "electrons": "23 σ, 24 π, 4 δ", "spin": 1, "S²": 0.76, "highest_filled_level_eV": -5.25, "dipole_D": -1.24, "next_configuration_eV": 0.77, "starts_tried": 15}, {"distance_Å": 0.4, "screening": 0.0956, "electrons": "22 σ, 24 π, 5 δ", "spin": 1, "S²": 0.76, "highest_filled_level_eV": -3.74, "dipole_D": -2.59, "next_configuration_eV": 0.1, "starts_tried": 22}, {"distance_Å": 0.45, "screening": 0.0776, "electrons": "24 σ, 23 π, 4 δ", "spin": 1, "S²": 0.77, "highest_filled_level_eV": -5.09, "dipole_D": -2.3, "starts_tried": 15}, {"distance_Å": 0.5, "screening": 0.0606, "electrons": "24 σ, 23 π, 4 δ", "spin": 1, "S²": 0.76, "highest_filled_level_eV": -3.94, "dipole_D": -3.13, "next_configuration_eV": 0.72, "starts_tried": 16}, {"distance_Å": 0.6, "screening": 0.0376, "electrons": "24 σ, 22 π, 5 δ", "spin": 3, "S²": 3.77, "highest_filled_level_eV": -2.65, "dipole_D": -3.12, "next_configuration_eV": 0.54, "starts_tried": 21}, {"distance_Å": 0.7, "screening": 0.0243, "electrons": "24 σ, 22 π, 5 δ", "spin": 3, "S²": 3.77, "highest_filled_level_eV": -3.99, "dipole_D": -3.96, "starts_tried": 26}, {"distance_Å": 0.8, "screening": 0.0165, "electrons": "24 σ, 22 π, 5 δ", "spin": 3, "S²": 3.77, "highest_filled_level_eV": -4.01, "dipole_D": -4.56, "next_configuration_eV": 0.58, "starts_tried": 24}, {"distance_Å": 0.9, "screening": 0.0114, "electrons": "24 σ, 22 π, 5 δ", "spin": 3, "S²": 3.77, "highest_filled_level_eV": -4.03, "dipole_D": -5.0, "next_configuration_eV": 0.22, "starts_tried": 22}, {"distance_Å": 1.0, "screening": 0.00779, "electrons": "24 σ, 22 π, 5 δ", "spin": 3, "S²": 3.77, "highest_filled_level_eV": -3.98, "dipole_D": -5.22, "next_configuration_eV": 0.07, "starts_tried": 21}, {"distance_Å": 1.1, "screening": 0.00524, "electrons": "24 σ, 22 π, 5 δ", "spin": 3, "S²": 3.77, "highest_filled_level_eV": -3.88, "dipole_D": -5.12, "next_configuration_eV": 0.09, "starts_tried": 22}, {"distance_Å": 1.2, "screening": 0.00347, "electrons": "24 σ, 22 π, 5 δ", "spin": 3, "S²": 3.78, "highest_filled_level_eV": -3.74, "dipole_D": -4.87, "spin_in_other_methods": {"MP2": 1}, "next_configuration_eV": 0.2, "starts_tried": 25}, {"distance_Å": 1.3, "screening": 0.00227, "electrons": "24 σ, 22 π, 5 δ", "spin": 3, "S²": 3.78, "highest_filled_level_eV": -3.57, "dipole_D": -4.69, "next_configuration_eV": 0.29, "starts_tried": 23}, {"distance_Å": 1.4, "screening": 0.00145, "electrons": "24 σ, 22 π, 5 δ", "spin": 3, "S²": 3.77, "highest_filled_level_eV": -3.38, "dipole_D": -4.6, "next_configuration_eV": 0.3, "starts_tried": 25}, {"distance_Å": 1.5, "screening": 0.000903, "electrons": "24 σ, 22 π, 5 δ", "spin": 3, "S²": 3.76, "highest_filled_level_eV": -3.2, "dipole_D": -4.52, "next_configuration_eV": 0.2, "starts_tried": 24}, {"distance_Å": 1.6, "screening": 0.000521, "electrons": "24 σ, 22 π, 5 δ", "spin": 3, "S²": 3.77, "highest_filled_level_eV": -3.03, "dipole_D": -4.39, "next_configuration_eV": 0.07, "starts_tried": 26}, {"distance_Å": 1.8, "screening": 1.57e-05, "electrons": "25 σ, 21 π, 5 δ", "spin": 3, "S²": 3.77, "highest_filled_level_eV": -3.61, "dipole_D": -1.63, "next_configuration_eV": 0.17, "starts_tried": 28}, {"distance_Å": 2.0, "screening": -0.000278, "electrons": "25 σ, 21 π, 5 δ", "spin": 3, "S²": 3.77, "highest_filled_level_eV": -3.59, "dipole_D": -1.55, "next_configuration_eV": 0.32, "starts_tried": 27}]}, "convergence_with_the_basis": [{"distance_Å": 0.35, "r²SCAN_eV": {"double_zeta": 3138.9, "triple_zeta": 3088.4, "quadruple_zeta": 3085.9}, "triple_over_quadruple_in_%": 0.1}, {"distance_Å": 0.7, "r²SCAN_eV": {"double_zeta": 326.9, "triple_zeta": 319.5, "quadruple_zeta": 319.1}, "triple_over_quadruple_in_%": 0.1}, {"distance_Å": 1.2, "r²SCAN_eV": {"double_zeta": 27.09, "triple_zeta": 26.59, "quadruple_zeta": 26.48}, "triple_over_quadruple_in_%": 0.4}, {"distance_Å": 1.6, "r²SCAN_eV": {"double_zeta": 2.996, "triple_zeta": 2.989, "quadruple_zeta": 2.982}, "triple_over_quadruple_in_%": 0.2}], "against_VASP": {"about": "How close VASP's PAW files can come. These are other runs than those above: r²SCAN without spin and with Fermi smearing of 0.3 eV, for the pair and its atoms, so that both codes treat spin and occupations alike. The values are free energies. VASP had its PBE-made files, a cubic box of 11 Å and the stated cutoff. Its error is against PySCF with all electrons, and includes those of its frozen cores, its overlapping spheres, its cutoff and its box, and that of PySCF's basis. The box's reached 3.5% in tests with Cs, at 3 eV. VASP's error is given as a percentage only where the all-electron repulsion is over 3 eV. A null is a run that didn't converge or finish, as VASP's may not where its spheres overlap far.", "values": [{"distance_Å": 0.9, "all_electrons_eV": 115.2, "VASP_eV": {"Ti and Cu at 400 eV": 77.9, "Ti_pv and Cu_pv at 400 eV": 164.8, "Ti_sv_GW and Cu_sv_GW at 900 eV": 154.0}, "error_in_%": {"Ti and Cu at 400 eV": -32.4, "Ti_pv and Cu_pv at 400 eV": 43.0, "Ti_sv_GW and Cu_sv_GW at 900 eV": 33.7}}, {"distance_Å": 1.0, "all_electrons_eV": 70.66, "VASP_eV": {"Ti and Cu at 400 eV": 48.9, "Ti_pv and Cu_pv at 400 eV": 94.24, "Ti_sv_GW and Cu_sv_GW at 900 eV": 84.01}, "error_in_%": {"Ti and Cu at 400 eV": -30.8, "Ti_pv and Cu_pv at 400 eV": 33.4, "Ti_sv_GW and Cu_sv_GW at 900 eV": 18.9}}, {"distance_Å": 1.1, "all_electrons_eV": 42.92, "VASP_eV": {"Ti and Cu at 400 eV": 30.25, "Ti_pv and Cu_pv at 400 eV": 53.79, "Ti_sv_GW and Cu_sv_GW at 900 eV": 47.08}, "error_in_%": {"Ti and Cu at 400 eV": -29.5, "Ti_pv and Cu_pv at 400 eV": 25.3, "Ti_sv_GW and Cu_sv_GW at 900 eV": 9.7}}, {"distance_Å": 1.2, "all_electrons_eV": 25.77, "VASP_eV": {"Ti and Cu at 400 eV": 18.72, "Ti_pv and Cu_pv at 400 eV": 31.22, "Ti_sv_GW and Cu_sv_GW at 900 eV": 26.9}, "error_in_%": {"Ti and Cu at 400 eV": -27.4, "Ti_pv and Cu_pv at 400 eV": 21.2, "Ti_sv_GW and Cu_sv_GW at 900 eV": 4.4}}, {"distance_Å": 1.3, "all_electrons_eV": 15.25, "VASP_eV": {"Ti and Cu at 400 eV": 11.69, "Ti_pv and Cu_pv at 400 eV": 18.33, "Ti_sv_GW and Cu_sv_GW at 900 eV": 15.46}, "error_in_%": {"Ti and Cu at 400 eV": -23.4, "Ti_pv and Cu_pv at 400 eV": 20.2, "Ti_sv_GW and Cu_sv_GW at 900 eV": 1.4}}, {"distance_Å": 1.4, "all_electrons_eV": 8.783, "VASP_eV": {"Ti and Cu at 400 eV": 7.325, "Ti_pv and Cu_pv at 400 eV": 10.64, "Ti_sv_GW and Cu_sv_GW at 900 eV": 8.774}, "error_in_%": {"Ti and Cu at 400 eV": -16.6, "Ti_pv and Cu_pv at 400 eV": 21.2, "Ti_sv_GW and Cu_sv_GW at 900 eV": -0.1}}, {"distance_Å": 1.5, "all_electrons_eV": 4.756, "VASP_eV": {"Ti and Cu at 400 eV": 4.377, "Ti_pv and Cu_pv at 400 eV": 5.902, "Ti_sv_GW and Cu_sv_GW at 900 eV": 4.729}, "error_in_%": {"Ti and Cu at 400 eV": -8.0, "Ti_pv and Cu_pv at 400 eV": 24.1, "Ti_sv_GW and Cu_sv_GW at 900 eV": -0.6}}, {"distance_Å": 1.6, "all_electrons_eV": 2.201, "VASP_eV": {"Ti and Cu at 400 eV": 2.188, "Ti_pv and Cu_pv at 400 eV": 2.854, "Ti_sv_GW and Cu_sv_GW at 900 eV": 2.185}}, {"distance_Å": 1.8, "all_electrons_eV": -0.536, "VASP_eV": {"Ti and Cu at 400 eV": -0.53, "Ti_pv and Cu_pv at 400 eV": -0.358, "Ti_sv_GW and Cu_sv_GW at 900 eV": -0.54}}, {"distance_Å": 2.0, "all_electrons_eV": -1.695, "VASP_eV": {"Ti and Cu at 400 eV": -1.71, "Ti_pv and Cu_pv at 400 eV": -1.639, "Ti_sv_GW and Cu_sv_GW at 900 eV": -1.697}}, {"distance_Å": 2.2, "all_electrons_eV": -2.112, "VASP_eV": {"Ti and Cu at 400 eV": -2.126, "Ti_pv and Cu_pv at 400 eV": -2.087, "Ti_sv_GW and Cu_sv_GW at 900 eV": -2.111}}]}, "notes_on_the_results": {"doubts": ["At 1.2, 1.3, 1.4, 1.5, 1.6, 2 Å a coupled-cluster amplitude is over 0.25, so one determinant describes the pair poorly, and MP2 and CCSD(T) are less sure there."]}, "run_times": ["a free atom's levels in PySCF, in r²SCAN and then Hartree–Fock, to choose its frozen core, 2 runs (1 atoms): 3 to 5 s each on 16 vCPUs (AMD EPYC).", "all-electron runs of a free atom in PySCF: a search of its configurations in r²SCAN, and then LDA, PBE0, ωB97M-V, Hartree–Fock, MP2 and CCSD(T), 2 runs (1 atoms): 32 to 135 s each on 16 vCPUs (AMD EPYC).", "all-electron runs of the pair at each distance in PySCF: a search of its configurations in r²SCAN, and then LDA, PBE0, ωB97M-V, Hartree–Fock, MP2 and CCSD(T) (2 atoms): 4,725 s on 32 vCPUs (Intel Xeon).", "a search of the pair's configurations, in all-electron Hartree–Fock in PySCF (2 atoms): 1,623 s on 16 vCPUs (Intel Xeon).", "all-electron runs of a free atom in PySCF, from each high-spin filling of its s and d orbitals: r²SCAN, LDA, PBE0, ωB97M-V, Hartree–Fock, MP2 and CCSD(T), 2 runs (1 atoms): 25 to 83 s each on 16 vCPUs (Intel Xeon).", "all-electron r²SCAN single points without spin in PySCF, of the pair and its atoms (2 atoms): 139 s on 16 vCPUs (AMD EPYC)."]}